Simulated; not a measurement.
{"what": "The least recoil energy that knocks Ti off a surface, as in sputtering and in the ion step of plasma atomic layer etching", "surface": "bare tetragonal SrTiO₃(001), TiO₂-ended", "kick": "It's given to the Ti atom, along the outward normal.", "series": "Other records change the material, its ending, the modifier, its coverage, the kicked atoms or the angle.", "method": "Born–Oppenheimer molecular dynamics in plane-wave PAW DFT, with r²SCAN in VASP, a cutoff of 400 eV and no dipole correction. It has Γ alone, Gaussian smearing of 0.08 eV, whose free energy it follows, and the PAW files O, Sr_sv and Ti_pv.", "search": "The kicked atoms are given one common velocity, and the rest start still, at 0 K. Velocity Verlet moves them on VASP's forces, with no thermostat and a time step that keeps each move under about 0.1 Å. As bonds stretch, the electrons are solved again from spin-polarised starts, and a lower state is taken. A trial near the threshold then goes back to about where that state became the lower. The energy that it still gains is added to the outward motion of the kicked atoms and their ligands. A trial ends once the leading atom has turned back, or has come clear, with whatever it carries, by 2.5 Å more than the covalent radii's sum and at least 4 Å, or by 0.8 Å less once it's over the whole slab and pulled by under 0.2 eV/Å. One that does neither in 1.6 ps or 700 steps, or that nears the slab's next image, counts as not leaving. One that is clear counts as leaving if it has energy to spare. That is its kinetic energy along the normal, less the binding that remains and the numerical drift of the total energy, of which a hot molecule, or one with atoms that weren't kicked, is charged only its rise's share. The binding comes from the slab and the fragment calculated apart, each neutral and as it stands. Kicks are tried until one that takes it off and one that doesn't lie within 6%. That assumes that a stronger kick never does less, which can fail where the atom runs into others or can take them with it. Where that seemed likely, a weaker kick was tried too.", "limits": "This is one site and one direction, and counts only the first flight. What leaves is taken to be neutral, and the electrons stay in their lowest state that was found. Their total spin is free to change, which a real flight may be too quick for, and would then cost more. There are no vibrations, which would spread the threshold, and no spin–orbit coupling, which would lower it for a heavy open-shell atom. It isn't the ion energy at which sputtering begins, since an ion passes on only part of its energy, and that has to be turned outwards.", "check_against_measurements": "Three thresholds in r²SCAN were checked against electron-beam damage. A threshold's largest part is the energy to free an atom, which was checked by 24 elements' cohesive energies, without zero-point or spin–orbit terms. In r²SCAN those are a mean of 0.36 eV (6%) off, and the differences between elements 0.51 eV (25%), of which 94% have the right sign. The three thresholds meet the marks that were set beforehand, and those differences miss theirs, of 20%. Neither check has a surface of this sort, so it's unchecked.", "slab": "Sr₁₆Ti₂₄O₆₄, over 121 Å². The slab was cut from the bulk crystal, with 5 planes, of which the lowest 2 are held. Its back is bare and relaxed. This slab is the plain cut of the crystal's low-temperature form, and leaves out any reconstruction of the real face. Its lattice is r²SCAN+rVV10's, from our DFT code. Its free atoms were relaxed in r²SCAN in VASP, to a largest force of 0.03 eV/Å.", "threshold_in_r²SCAN": {"eV": 16.2, "between_eV": [15.9, 16.42], "found": "as the middle of those two kicks, to within 1.6%", "the_Ti_leaves_just_above_it_as": "TiO₂"}, "the_kicked_atoms": {"about": "In r²SCAN, before the kick. Bonds are judged by distance, up to 1.25 times the covalent radii's sum, but none is counted between a compound's cations, and only one for an H on a non-metal. Bader's charges scatter by about 0.1 e between like atoms.", "kicked_mass_Da": 47.9, "depth_of_the_Ti_under_the_highest_atom_Å": 0.1, "bonds_to_the_rest_Å": {"Ti–O": [1.84, 1.86, 1.86, 2.04, 2.06]}, "Bader_charges_e": {"the_kicked_Ti": 2.21, "mean_of_the_atoms_that_hold_it": {"O": -1.22}}, "the_slab's_gap_on_these_k_points_eV": 1.66}, "frozen_removal_energy": {"about": "The energy to take the kicked atoms far away with every atom frozen, theirs and the slab's, as single points on the r²SCAN structure. The slab and the free atoms are each neutral, and each the lowest that a few starting spins led to. The other methods start from r²SCAN's electronic states, and only rVV10 has long-range dispersion. Nothing relaxes, so it's more than a desorption energy.", "eV": {"r²SCAN": 20.19, "r²SCAN+rVV10": 20.43, "PBEsol": 20.7, "RPBE": 18.67, "HSE06": 20.18}, "the_methods": "agree that it costs energy", "spread_eV": 2.02, "spread_%_of_r²SCAN's": 10.0, "moments_in_r²SCAN_μB": {"free Ti": 4, "the slab that is left": 3.94}, "note": "That is r²SCAN's lowest state of the free atom, but the real one's has 2 unpaired electrons, by ASE's table."}, "least_energy_of_a_particle_that_could_give_the_kick": {"about": "By the kinematics of one elastic head-on collision, from the r²SCAN threshold. They hold only for one direct hit from behind the atom, as by an electron that has crossed a thin foil, and aren't thresholds for a plasma's ions.", "an_ion_eV": {"He": 56.7, "Ne": 19.4, "Ar": 16.3, "Kr": 17.5, "Xe": 20.6}, "an_electron_keV": 277.0}, "tests_of_the_method": {"The frozen removal energy in r²SCAN on a shifted 2×2 mesh": {"eV": 20.43, "difference_eV": 0.24, "difference_%": 1.2}}, "structure": {"about": "In Å, with atoms counted from 0.", "cell": [[11.005, 0.0, 0.0], [0.0, 11.005, 0.0], [0.0, 0.0, 21.8]], "symbols": ["Ti", "Ti", "Ti", "Ti", "Ti", "Ti", "Ti", "Ti", "O", "O", "O", "O", "O", "O", "O", "O", "O", "O", "O", "O", "O", "O", "O", "O", "Sr", "Sr", "Sr", "Sr", "Sr", "Sr", "Sr", "Sr", "O", "O", "O", "O", "O", "O", "O", "O", "Ti", "Ti", "Ti", "Ti", "Ti", "Ti", "Ti", "Ti", "O", "O", "O", "O", "O", "O", "O", "O", "O", "O", "O", "O", "O", "O", "O", "O", "Sr", "Sr", "Sr", "Sr", "Sr", "Sr", "Sr", "Sr", "O", "O", "O", "O", "O", "O", "O", "O", "Ti", "Ti", "Ti", "Ti", "Ti", "Ti", "Ti", "Ti", "O", "O", "O", "O", "O", "O", "O", "O", "O", "O", "O", "O", "O", "O", "O", "O"], "positions": [[2.747, 2.672, 2.094], [2.747, 8.174, 2.094], [8.249, 2.672, 2.094], [8.249, 8.174, 2.094], [10.997, 10.922, 2.092], [10.997, 5.42, 2.092], [5.495, 10.922, 2.092], [5.495, 5.42, 2.092], [1.368, 1.44, 2.019], [1.368, 6.943, 2.019], [6.871, 1.44, 2.019], [6.871, 6.943, 2.019], [4.133, 4.176, 2.0], [4.133, 9.679, 2.0], [9.636, 4.176, 2.0], [9.636, 9.679, 2.0], [4.113, 1.425, 2.011], [4.113, 6.928, 2.011], [9.615, 1.425, 2.011], [9.615, 6.928, 2.011], [1.376, 4.192, 2.007], [1.376, 9.694, 2.007], [6.878, 4.192, 2.007], [6.878, 9.694, 2.007], [-0.001, 2.709, 3.84], [-0.001, 8.211, 3.84], [5.502, 2.709, 3.84], [5.502, 8.211, 3.84], [2.739, 10.963, 3.839], [2.739, 5.46, 3.839], [8.241, 10.963, 3.839], [8.241, 5.46, 3.839], [2.755, 2.787, 3.94], [2.755, 8.29, 3.94], [8.258, 2.787, 3.94], [8.258, 8.29, 3.94], [10.994, 0.016, 3.94], [10.994, 5.518, 3.94], [5.492, 0.016, 3.94], [5.492, 5.518, 3.94], [10.974, 10.925, 5.912], [10.974, 5.423, 5.912], [5.471, 10.925, 5.912], [5.471, 5.423, 5.912], [2.747, 2.669, 5.911], [2.747, 8.171, 5.911], [8.249, 2.668, 5.911], [8.249, 8.171, 5.911], [3.976, 4.326, 5.926], [3.976, 9.828, 5.926], [9.478, 4.326, 5.926], [9.478, 9.828, 5.926], [1.509, 1.292, 5.9], [1.509, 6.794, 5.9], [7.011, 1.291, 5.9], [7.012, 6.794, 5.9], [1.245, 4.046, 5.918], [1.245, 9.548, 5.918], [6.748, 4.046, 5.918], [6.748, 9.548, 5.918], [4.279, 1.576, 5.908], [4.279, 7.078, 5.908], [9.781, 1.576, 5.908], [9.781, 7.078, 5.908], [2.708, 10.975, 7.99], [2.708, 5.473, 7.99], [8.21, 10.975, 7.99], [8.21, 5.473, 7.99], [10.976, 2.727, 7.993], [10.976, 8.229, 7.993], [5.474, 2.727, 7.993], [5.474, 8.229, 7.993], [0.01, 0.024, 7.881], [0.01, 5.526, 7.881], [5.513, 0.024, 7.881], [5.513, 5.526, 7.881], [2.76, 2.755, 7.881], [2.76, 8.257, 7.881], [8.262, 2.755, 7.881], [8.262, 8.257, 7.881], [2.669, 2.738, 9.742], [2.669, 8.24, 9.742], [8.171, 2.738, 9.742], [8.171, 8.24, 9.742], [10.92, 10.994, 9.742], [10.92, 5.492, 9.742], [5.417, 10.994, 9.741], [5.417, 5.492, 9.741], [1.43, 1.377, 9.838], [1.43, 6.879, 9.838], [6.932, 1.377, 9.838], [6.932, 6.879, 9.838], [4.198, 4.112, 9.826], [4.198, 9.615, 9.826], [9.7, 4.112, 9.826], [9.7, 9.614, 9.826], [4.18, 1.371, 9.842], [4.18, 6.874, 9.842], [9.682, 1.372, 9.842], [9.682, 6.874, 9.842], [1.446, 4.139, 9.833], [1.446, 9.641, 9.833], [6.949, 4.139, 9.833], [6.949, 9.641, 9.833]], "held_atoms": [0, 1, 2, 3, 4, 5, 6, 7, 8, 9, 10, 11, 12, 13, 14, 15, 16, 17, 18, 19, 20, 21, 22, 23, 24, 25, 26, 27, 28, 29, 30, 31, 32, 33, 34, 35, 36, 37, 38, 39], "kicked_atoms": [80], "direction_of_the_kick": [0, 0, 1], "moves_of_over_0.2_Å_by_the_end_of_the_trial_at_16.42_eV": {"Ti 44": [0.04, 0.02, 0.25], "O 63": [-0.15, 0.01, 0.15], "Sr 70": [-0.01, -0.01, 0.49], "O 78": [0.23, 0.07, -0.03], "O 79": [-0.45, 0.03, 0.1], "Ti 80": [-0.38, 0.06, 4.06], "Ti 82": [0.22, 0.03, 0.03], "Ti 86": [0.08, -0.1, 0.2], "O 88": [0.61, -0.24, 3.68], "O 90": [0.3, 0.03, 0.11], "O 91": [-0.19, 0.05, 0.56], "O 92": [0.17, 0.1, -0.08], "O 94": [0.41, -0.06, 0.25], "O 96": [0.48, -0.14, 0.48], "O 98": [0.25, 0.02, 0.13], "O 99": [-0.2, -0.02, -0.1], "O 100": [1.75, -0.3, 4.82], "O 102": [0.2, 0.12, 0.1], "O 103": [-0.01, 0.16, 0.7]}}, "run_times": ["r²SCAN relaxation in VASP (104 atoms): 710 s on 32 vCPUs (Intel Xeon).", "single point in VASP (r²SCAN), 9 runs (101 to 104 atoms): 90 to 1,303 s each on 32 vCPUs (AMD EPYC, Intel Xeon).", "single points of a free atom or molecule in VASP, in several spin states (r²SCAN), 6 runs (1 to 3 atoms): 133 to 1,972 s each on 16 vCPUs (AMD EPYC, Intel Xeon).", "a leg of a r²SCAN trajectory in VASP, 32 runs (104 atoms): 958 to 6,446 s each on 32 vCPUs (AMD EPYC, Intel Xeon).", "single points in VASP (r²SCAN, r²SCAN+rVV10, PBEsol, RPBE), 2 runs (103 to 104 atoms): 225 to 848 s each on 32 vCPUs (AMD EPYC).", "single points of a free atom or molecule in VASP, in several spin states (r²SCAN, r²SCAN+rVV10, PBEsol, RPBE) (1 atoms): 1,097 s on 16 vCPUs (AMD EPYC).", "r²SCAN single point in VASP, with Bader's charges by critic2 (104 atoms): 160 s on 32 vCPUs (AMD EPYC).", "single points in VASP (r²SCAN, HSE06), 2 runs (103 to 104 atoms): 710 to 2,415 s each on 32 vCPUs (AMD EPYC).", "single points of a free atom or molecule in VASP, in several spin states (r²SCAN, HSE06) (1 atoms): 912 s on 16 vCPUs (AMD EPYC)."]}